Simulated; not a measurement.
{"step": "SiClI2* → SiI2* + Cl*", "face": "hexagonal MoSi₂(10-11)", "about": "Part of a network of reactions for the thermal atomic layer deposition of MoSi2 on itself. The slab was cut from the crystal at rev-vdW-DF2's lattice (a = 4.612, c = 6.600 Å), and is 6.8 Å thick, with its lowest 45% of atoms held and Si outermost. In rev-vdW-DF2 it had the lowest surface energy, by only 0.7%, of 24 endings of 6 low-index faces that aren't polar, each in its smallest cell, at chemical potentials midway between those of the film's equilibria with its two neighbouring solids. In rev-vdW-DF2's tests of this slab with Cl, CO and an adatom, a finer k-mesh than the energies' moved an energy of adsorption by up to 0.02 eV (1.5%), a wider cell (where the site was the same) by 0.02 eV (1.3%), and more held layers by 0.03 eV (2.0%), where the percentages are of those energies' mean size. The solid MoSi2 of a cycle's reactions is the usual form, against which this one's static energy is +0.028 eV an atom in rev-vdW-DF2. The film is taken to be this form of the crystal, though it may grow in another, or be amorphous.", "method": "Plane-wave PAW DFT in our DFT code. rev-vdW-DF2 made the structures and vibrations, from starts that learned potentials proposed, and r²SCAN+rVV10, optB88-vdW and RPBE are single points on those structures. optB88-vdW is close kin to rev-vdW-DF2, so their agreement shows little, and RPBE has no dispersion, so it binds large fragments too weakly. A star marks what is adsorbed. Each fragment is alone in its cell on a clean face, where a film that grows is crowded and rough. Energies are electronic, with no zero-point energy unless they say so. The slab is Mo18Si42, with its lowest 27 atoms held, in a cell of 1.07 nm² by 22.5 Å, with a dipole correction. Its k-mesh is 2×2 shifted for structures and 3×3 for energies, which are extrapolated from a Gaussian smearing of 0.2 eV. Each energy had a search for lower electronic states. rev-vdW-DF2's also tested for a magnet, and the other methods have spin only where it found one. Wavenumbers are with the slab held still, so by the reduced mass the stretch of a bond to one of its atoms is too low, by up to about half where that atom is much the lighter. Reactants and products are each at their lowest found, and apart, from runs that aren't among those timed here. Atoms count as bonded within 1.22 times the sum of their covalent radii plus 0.1 Å, and hollows of different stacking aren't told apart.", "search": "The learned potential PET-MAD began 18 scans and 40 guesses with the bonds half made, and refined the lowest, which it also tried at 24 other places. Another learned potential climbed from 32 copies of the lowest tops. DFT tried 2 of the lowest paths, and a lower one may exist. Moves between sites and conformers are taken to be faster than the step. One calculator jumped between all these structures, which is the likely cause of any warning on its trajectory's energy.", "known_errors": ["Against 15 barriers of small molecules on Ru, Rh, Ir and NiAl, derived from measurements (three are those of functionals that match molecular beams, one of them RPBE), the mean absolute error was 0.41 eV (46% of the mean size) in rev-vdW-DF2, 0.50 (55%) in r²SCAN+rVV10, 0.35 (39%) in optB88-vdW and 0.16 (18%) in RPBE. On average rev-vdW-DF2 put the 7 from the gas 0.56 eV (77%) too low, the 5 splittings on the surface 0.29 eV (31%) too low and the 3 recombinations 0.28 eV (22%) too high. In rev-vdW-DF2, 29 differences between them of over 0.2 eV (0.87 on average) were 58% off, and 86% had the right sign. So rev-vdW-DF2 missed our pass mark (0.2 eV and 25%, with differences under 50% off and 85% right in sign). RPBE met it. Trends between faces are barely tested. No measured case had a halogen, a precursor or a large ligand, or was on Mo or a silicide.", "A random 162 steps were searched again on PET-MAD alone, about three times as hard and from another seed. In rev-vdW-DF2 its top was over 0.1 eV lower (about 14% of a typical barrier) in 24, and that much higher in 11. Only 10 of the lower ones were converged saddles that lead to the products, and those were at most 0.5 eV lower.", "As a test of the program alone, VASP made r²SCAN+rVV10 single points on the same structures for 1099 steps of smaller fragments without spin. Its barriers differed from our DFT code's by a mean 0.004 eV (0.6% of their mean size), and by at most 0.03."], "outcome": "The top is a saddle that was converged on DFT's forces, with a negative curvature along its mode. DFT relaxations from its two sides gave the structures before and after it. Those could stop at 0.05 eV/Å, so either may be a shelf and no true minimum.", "top_above_the_reactants_eV": {"rev-vdW-DF2": 0.52, "r²SCAN+rVV10": 0.62, "optB88-vdW": 0.5, "RPBE": 0.51, "range": "0.12 eV, 22% of their mean size (0.12 eV without RPBE)"}, "reaction_energy_eV": {"rev-vdW-DF2": -0.74, "r²SCAN+rVV10": -0.79, "optB88-vdW": -0.7, "RPBE": -0.62, "range": "0.17 eV, 24% of their mean size (0.09 eV without RPBE)", "signs": "agree"}, "rates": {"about": "By transition-state theory, at kT/h over the highest in free energy of the top and the two sides, with no tunnelling, diffusion or count of equivalent paths. Where two fragments meet, a constant is per site, and is to be multiplied by both coverages. The adsorbate's atoms vibrate harmonically on a rigid slab, with imaginary modes and those under 50 cm⁻¹ raised to that, which understates the entropy of what is loosely bound.", "°C": [200, 300, 400], "forward": {"rev-vdW-DF2_zero_point_change_to_the_top_eV": -0.02, "rev-vdW-DF2_prefactor_over_the_top_at_300_°C_per_s": "4.8e+12", "log10_rate_constant_per_s": {"rev-vdW-DF2": [7.3, 8.3, 8.9], "r²SCAN+rVV10": [6.3, 7.4, 8.2], "optB88-vdW": [7.5, 8.5, 9.1], "RPBE": [7.4, 8.4, 9.0], "range": [1.2, 1.1, 0.9], "range_without_RPBE": [1.2, 1.1, 0.9]}}, "backward": {"rev-vdW-DF2_zero_point_change_to_the_top_eV": -0.01, "rev-vdW-DF2_prefactor_over_the_top_at_300_°C_per_s": "8.3e+12", "log10_rate_constant_per_s": {"rev-vdW-DF2": [-0.4, 2.0, 3.6], "r²SCAN+rVV10": [-1.9, 0.7, 2.5], "optB88-vdW": [0.2, 2.5, 4.0], "RPBE": [1.0, 3.1, 4.6], "range": [2.9, 2.4, 2.1], "range_without_RPBE": [2.1, 1.8, 1.5]}}}, "in_rev-vdW-DF2": {"apart": {"SiClI2*": "Si to 1 Si; I to 1 Mo and 1 Si", "Cl*": "Cl to 1 Mo and 1 Si", "SiI2*": "I to 1 Si; Si to 1 Mo and 1 Si"}, "along_the_path": {"before": {"eV_against_the_top_on_the_structures_mesh": -0.13, "parting_Cl1–Si2_Å": 2.26, "bonded": "Cl to 1 Mo; Si to 1 Si"}, "top": {"eV_against_the_top_on_the_structures_mesh": 0.0, "parting_Cl1–Si2_Å": 2.77, "bonded": "Cl to 1 Mo and 1 Si; Si to 1 Si"}, "after": {"eV_against_the_top_on_the_structures_mesh": -0.72, "parting_Cl1–Si2_Å": 4.03, "bonded": "Cl to 1 Mo and 1 Si; Si to 2 Si"}}, "at_the_top": {"bonds_to_the_slab_Å": {"Cl1–Si(s)": [2.35], "Cl1–Mo(s)": [2.66], "Si2–Si(s)": [2.35]}, "own_bonds_Å": {"Si2–I3": 2.48, "Si2–I4": 2.48}, "bader_charge_e": -0.62, "bader_charges_e": {"Cl1": -0.65, "Si2": 0.78, "I3": -0.37, "I4": -0.39}, "work_function_eV": {"clean": 5.07, "with_it": 4.74}, "d_band_centre_of_the_bonded_atoms_when_clean_eV": -0.1, "largest_move_of_a_slab_atom_Å": 0.87, "wavenumbers_cm-1": "103i 22 25 30 55 59 104 130 152 202 349 381", "structure_Å": "Cl1 0.00 0.00 1.15; Si2 0.43 -2.69 1.66; I3 2.46 -2.34 3.04; I4 -1.45 -3.06 3.22; Mo(s) 0.84 0.99 -1.18; Si(s) -2.07 -0.57 0.19; Si(s) 0.08 -3.13 -0.63"}}, "doubts": ["Some of these results are doubtful; see the notes after them."], "notes_on_the_results": {"doubts": ["SiClI2* moves an atom of the slab by 1.09 Å, so it doesn't simply lie on the face as that was cut.", "SiI2* moves an atom of the slab by 0.87 Å, so it doesn't simply lie on the face as that was cut.", "The top moves an atom of the slab by 0.87 Å, so it doesn't simply lie on the face as that was cut."]}, "run_times": ["a search for a fragment's poses with the learned potential PET-MAD (64 atoms): 402 s on 16 vCPUs (Intel Xeon).", "a search for a step's saddles with the learned potential PET-MAD (64 atoms): 984 s on 16 vCPUs (Intel Xeon).", "rev-vdW-DF2 search for a saddle and its ends in our DFT code, with the learned potential PET-MAD choosing the steps (64 atoms): 371 s on 16 vCPUs (AMD EPYC).", "rev-vdW-DF2 relaxation of a slab in our DFT code (60 atoms): 35 s on 16 vCPUs (Intel Xeon).", "rev-vdW-DF2 single point on a slab in our DFT code, with a search for lower electronic states, 3 runs (60 to 64 atoms): 17 to 221 s each on 16 vCPUs (AMD EPYC, Intel Xeon).", "r²SCAN+rVV10 single point on a slab in our DFT code, with a search for lower electronic states, 2 runs (60 to 64 atoms): 61 to 76 s each on 16 vCPUs (AMD EPYC).", "optB88-vdW single point on a slab in our DFT code, with a search for lower electronic states, 2 runs (60 to 64 atoms): 67 to 101 s each on 16 vCPUs (Intel Xeon).", "RPBE single point on a slab in our DFT code, with a search for lower electronic states, 2 runs (60 to 64 atoms): 34 s each on 16 vCPUs (Intel Xeon).", "searches for saddles and their ends with a learned potential, and not DFT (64 atoms): 32 s on one shared H100.", "rev-vdW-DF2 force constants of an adsorbate by finite differences in our DFT code (64 atoms): 210 s on 16 vCPUs (AMD EPYC)."]}